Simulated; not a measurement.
{"film": "organosilicate glass (SiCOH) with CH₂ as a quarter of its bridges", "guest": "Nb", "charge": "+1", "method": "Plane-wave PAW DFT in our DFT code, at Γ, in fixed periodic cells with one added atom of the guest. Many starts were proposed by a learned potential, and r²SCAN found every structure here, with a cutoff of 330 eV, coarse grids and a held total spin. Energies are single points at those structures, with a free spin and the program's search for lower electronic states, in r²SCAN, r²SCAN+rVV10 and PBEsol at 570 eV, and in HSE06 and DD-PBE0 at 510 eV. (The cutoffs are smooth, and the program's warnings quote their upper ends, 10% higher.) Another method may prefer another site, spin or path than r²SCAN's. DD-PBE0 is PBE0 with 1/ε∞ of exact exchange, here 0.44. A full shell with a wide gap was tested for a magnetic state only in r²SCAN. There is no spin–orbit coupling, and no thermal or zero-point term. A cell's highest filled and lowest empty Kohn–Sham levels are given where they lie at the guest, shifted for its images, which can put them outside the gap.", "cells": "The film is modelled by 5 periodic cells, with no surface, which were chosen from 12 for a low energy and a wide gap. Each was built from chosen groups, with no dangling bond, by Wooten, Winer and Weaire's bond switching on our own rough springs, at a chosen 1.75 g/cm³, so its chemistry is assumed, and a deposited film has more defects. The learned potential PET-MAD-S 1.6 then relaxed each, with or without a brief anneal, and kept whichever of 50 or more local disturbances lowered it, and r²SCAN+rVV10 relaxed it to zero stress. This record uses 3 of them.", "check_against_measurements": "This film and charge haven't been checked. In the method's main check, which it missed, singly charged ions' barriers in SiO₂ and As₂Se₃ were about a quarter too low. Six looser comparisons were from 56% too low to 31% too high, and four disputed or doubtful measurements were missed by factors of 2 to 9.", "known_errors": "Cells' barriers scatter by a median 21% of their mean. A missed chain leaves a barrier too high, and a missed site too low. Searched twice as hard from another seed, 11 barriers under 2.8 eV moved by a mean of 7% (37% at worst). Higher ones are usually too high: 11 moved by a mean of 12% (39% at worst), mostly downwards. The RPA, at r²SCAN's structures, differed from 113 full shells' barriers by a mean of 4%, and VASP's r²SCAN from 14 barriers by 1%. In cells four times as large, 9 barriers at charge +1 moved by a mean of 1.4%, and 3 other saddles weren't found again. Real films have rarer and deeper traps, and other defects, than a few small cells do.", "film_alone": {"atoms_in_a_cell": {"Si": 32, "C": 16, "O": 48, "H": 32}, "density_g_per_cm3": 1.85, "r²SCAN_permittivity_at_Γ_as_a_median_of_three_cells": {"static": 3.51, "optical": 2.25}, "gap_at_Γ_eV": {"r²SCAN": 5.6, "r²SCAN+rVV10": 5.43, "PBEsol": 5.04, "HSE06": 6.34, "DD-PBE0": 8.67}}, "definitions": "A cell's barrier is the highest top on the lowest chain of hops found that takes the guest from its lowest site to a site at least 10 Å away, and counts from the lowest site. The search, in r²SCAN, pulled the guest from the low sites in many directions, ran elastic bands between some of them, converged the saddles that mattered, and relaxed to both sides of each. The other methods were run only at the first site and r²SCAN's one or two highest tops, so they can miss their own highest. It's that atom's own barrier, with no field and no other defect. The charge is the whole cell's, and the barrier has no correction for its images. The film's strain energy is that of its atoms as they stand, with the guest taken away, over the untouched film. Its lasting change compares the last site with the first, each emptied and relaxed. Two of the film's atoms count as bonded up to 0.33 Å over their covalent radii's sum, unless both are Si, Ge, B or P and they share two or more N, O or C neighbours. A bond is listed as broken or made only if their distance also changes by over 0.5 Å, and a metal's contacts with metals, Si or Ge aren't listed.", "this_charge's_mean_energy_over_the_stablest_at_mid-gap_eV": {"r²SCAN": 0.0, "HSE06": 0.0}, "mean_barrier_eV": {"r²SCAN": 2.44, "r²SCAN+rVV10": 2.45, "PBEsol": 2.2, "HSE06": 2.4, "DD-PBE0": 2.49}, "methods_spread_percent_of_r²SCAN's": 12, "methods_agree_on_the_cells'_order": true, "rates": {"about": "log₁₀ of the rate a second of such a move, from each method's mean barrier, with an assumed prefactor of 10¹³ a second, no field, and the film and the charge unchanged. An error of 0.2 eV is 1.5 powers of ten at 400 °C.", "100 °C": {"r²SCAN": -20.0, "r²SCAN+rVV10": -20.1, "PBEsol": -16.7, "HSE06": -19.4, "DD-PBE0": -20.6, "r²SCAN's_slowest_and_fastest_cells": [-22.6, -17.6]}, "400 °C": {"r²SCAN": -5.3, "r²SCAN+rVV10": -5.3, "PBEsol": -3.5, "HSE06": -5.0, "DD-PBE0": -5.6, "r²SCAN's_slowest_and_fastest_cells": [-6.7, -4.0]}}, "by_cell": {"cell 1": {"search": "10 paths that a learned potential proposed, 167 pulls (5 of them drawing together atoms of the film that had lost a bond) and 12 bands met 129 sites and 39 converged saddles, in 9,788 force calls, of which the last 3,843 gained little or nothing.", "barrier_eV": {"r²SCAN": 2.64, "r²SCAN+rVV10": 2.64, "PBEsol": 2.34, "HSE06": 2.6, "DD-PBE0": 2.81}, "r²SCAN": {"lowest_site": {"film's_bonds_changed": {"broken": {"C–H": 1}}, "neighbours_Å": "H 1.75, O 2.15, C 2.26, O 2.28, O 2.30, O 2.40", "guest's_Bader_charge_e": 1.73, "cell's_moment_μB": 2.0, "guest's_Hirshfeld_moment_μB": 1.63, "highest_filled_level": {"over_the_film's_valence_edge_eV": 1.85, "share_on_the_guest": 0.66}, "lowest_empty_level": {"over_the_film's_valence_edge_eV": 3.49, "share_on_the_guest": 0.57}, "film's_strain_energy_eV": 5.73, "atoms_within_3.6_Å_of_the_guest_xyz": "H -0.48 1.66 -0.32; O -0.09 -0.75 2.01; C 1.92 -0.84 -0.83; O -0.18 -0.01 -2.27; O 1.75 1.07 1.03; O -2.19 -0.71 0.68; H 2.11 -1.81 -0.36; Si 1.23 -0.95 -2.47; Si -1.74 -0.61 2.29; Si 2.91 0.48 -0.08; Si 1.54 2.64 1.55; O 0.19 2.62 2.41; Si 1.02 -0.94 3.29; Si -1.26 0.72 -3.29"}, "highest_top": {"distance_from_the_lowest_site_Å": 3.3, "film's_bonds_changed_since_then": "none", "neighbours_Å": "H 1.87, H 1.94, C 2.03, H 2.08, O 2.30, O 2.54", "guest's_Bader_charge_e": 1.24, "cell's_moment_μB": 2.0, "guest's_Hirshfeld_moment_μB": 1.62, "highest_filled_level": {"over_the_film's_valence_edge_eV": 1.4, "share_on_the_guest": 0.65}, "lowest_empty_level": {"over_the_film's_valence_edge_eV": 2.98, "share_on_the_guest": 0.58}, "film's_strain_energy_eV": 2.71, "atoms_within_3.6_Å_of_the_guest_xyz": "H -0.83 1.65 0.26; H 1.44 1.16 -0.58; C 0.45 1.94 -0.37; H 0.76 -1.68 -0.98; O 0.17 -0.97 2.08; O -0.68 0.56 -2.38; C 0.86 -2.51 -0.23; Si 1.30 -2.13 1.56; Si -0.27 2.14 -2.07; H -0.06 -3.10 -0.27; H -0.82 -2.36 -2.39; O -1.48 2.28 2.25; H 3.28 -0.73 1.16"}, "hops": [{"top_eV": 1.38, "neighbours_at_the_top_Å": "H 1.73, O 2.11, C 2.14, O 2.29", "next_site_eV": 0.25, "neighbours_there_Å": "H 1.76, O 2.17, C 2.18, O 2.20, O 2.89", "guest_moves_Å": 2.5, "film's_largest_move_Å": 4.8, "lesser_sites_passed": 2}, {"top_eV": 2.64, "neighbours_at_the_top_Å": "H 1.87, H 1.94, C 2.03, H 2.08, O 2.30, O 2.54", "next_site_eV": 0.96, "neighbours_there_Å": "H 1.73, C 2.18, O 2.25, O 2.35, H 2.42, O 2.79", "guest_moves_Å": 0.5, "film's_largest_move_Å": 3.3}, {"top_eV": 2.43, "neighbours_at_the_top_Å": "H 1.79, C 2.19, O 2.27, O 2.37, Si 2.59", "next_site_eV": 0.75, "neighbours_there_Å": "H 1.78, O 2.23, O 2.27, C 2.29, O 2.44, O 2.54", "guest_moves_Å": 4.4, "film's_largest_move_Å": 3.4, "lesser_sites_passed": 2}, {"top_eV": 2.54, "neighbours_at_the_top_Å": "H 1.77, C 2.08, H 2.19", "next_site_eV": 1.21, "neighbours_there_Å": "H 1.76, H 2.09, C 2.09, O 2.20, O 2.25, O 2.29, O 2.51", "guest_moves_Å": 5.5, "film's_largest_move_Å": 2.5, "lesser_sites_passed": 5}, {"top_eV": 1.9, "neighbours_at_the_top_Å": "H 1.77, H 1.79, C 2.01, O 2.17, O 2.28, O 2.35, O 2.42", "next_site_eV": 0.35, "neighbours_there_Å": "H 1.76, C 2.17, H 2.27, O 2.31, O 2.36, O 2.62, O 2.74", "guest_moves_Å": 1.9, "film's_largest_move_Å": 2.2, "lesser_sites_passed": 1}, {"top_eV": 2.54, "neighbours_at_the_top_Å": "H 1.76, H 2.24, O 2.29, H 2.37, O 2.46, O 2.85", "next_site_eV": 0.73, "neighbours_there_Å": "H 1.74, C 2.24, O 2.31, O 2.38, O 2.44", "guest_moves_Å": 3.4, "film's_largest_move_Å": 2.5, "lesser_sites_passed": 2}], "film's_bonds_changed_at_the_end": {"broken": {"C–H": 1}, "made": {"C–H": 1}}, "lasting_change_in_the_film_eV": 0.0}}, "cell 2": {"search": "10 paths that a learned potential proposed, 217 pulls (16 of them drawing together atoms of the film that had lost a bond) and 11 bands met 173 sites and 35 converged saddles, in 11,613 force calls, of which the last 4,019 gained little or nothing.", "barrier_eV": {"r²SCAN": 2.27, "r²SCAN+rVV10": 2.28, "PBEsol": 2.14, "HSE06": 2.14, "DD-PBE0": 2.08}, "r²SCAN": {"lowest_site": {"film's_bonds_changed": {"broken": {"C–H": 1}}, "neighbours_Å": "H 1.75, C 2.18, O 2.28, O 2.38, O 2.39", "guest's_Bader_charge_e": 1.7, "cell's_moment_μB": 2.0, "guest's_Hirshfeld_moment_μB": 1.71, "highest_filled_level": {"over_the_film's_valence_edge_eV": 1.26, "share_on_the_guest": 0.68}, "lowest_empty_level": {"over_the_film's_valence_edge_eV": 2.66, "share_on_the_guest": 0.67}, "film's_strain_energy_eV": 5.51, "atoms_within_3.6_Å_of_the_guest_xyz": "H -1.14 1.31 0.15; C 1.87 0.89 -0.69; O 0.63 -0.45 2.14; O -1.85 -1.42 -0.47; O -0.73 -0.12 -2.27; H 1.79 1.62 0.15; H 1.46 -2.21 -0.32; C 2.26 -1.92 0.38; Si -2.07 -1.10 -2.09; Si 1.53 -1.89 2.07; Si 3.17 -0.42 -0.35"}, "highest_top": {"distance_from_the_lowest_site_Å": 3.1, "film's_bonds_changed_since_then": {"made": {"C–H": 1}}, "neighbours_Å": "H 1.78, O 2.23, O 2.33", "guest's_Bader_charge_e": 1.2, "cell's_moment_μB": 2.0, "guest's_Hirshfeld_moment_μB": 1.77, "highest_filled_level": {"over_the_film's_valence_edge_eV": 1.75, "share_on_the_guest": 0.43}, "lowest_empty_level": {"over_the_film's_valence_edge_eV": 2.94, "share_on_the_guest": 0.65}, "film's_strain_energy_eV": 1.76, "atoms_within_3.6_Å_of_the_guest_xyz": "H -0.23 0.56 -1.68; O 2.14 0.57 0.22; O -1.10 -1.98 0.55; C 0.07 -0.65 -2.30; H -0.91 -1.15 -2.34; H 0.38 -0.17 2.84; Si -1.59 -1.53 2.10; Si 2.95 -0.91 0.33; O -2.56 -0.28 1.77; Si 1.31 -2.05 -2.05; C -0.01 -1.18 3.02; O 2.58 -1.71 -1.01; O 2.45 -1.58 1.69; Si -0.34 -3.46 0.34; Si 2.83 2.04 -0.19"}, "hops": [{"top_eV": 1.5, "neighbours_at_the_top_Å": "H 1.74, H 1.75, C 2.07, O 2.12, O 2.81", "next_site_eV": 0.68, "neighbours_there_Å": "H 1.75, C 2.13, O 2.24, O 2.31", "guest_moves_Å": 2.9, "film's_largest_move_Å": 2.4}, {"top_eV": 2.27, "neighbours_at_the_top_Å": "H 1.78, O 2.23, O 2.33", "next_site_eV": 1.46, "neighbours_there_Å": "H 2.14, O 2.25, H 2.26, O 2.32", "guest_moves_Å": 0.7, "film's_largest_move_Å": 2.3}, {"top_eV": 1.6, "neighbours_at_the_top_Å": "O 2.26, O 2.81, O 2.89", "next_site_eV": 0.81, "neighbours_there_Å": "O 2.21, O 2.33, H 2.43, H 2.48", "guest_moves_Å": 4.6, "film's_largest_move_Å": 0.5, "lesser_sites_passed": 2}, {"top_eV": 1.57, "neighbours_at_the_top_Å": "O 2.21, H 2.22, H 2.30, H 2.37, O 2.69", "next_site_eV": 0.66, "neighbours_there_Å": "H 1.76, C 2.25, O 2.25, O 2.40, O 2.43, H 2.43", "guest_moves_Å": 1.6, "film's_largest_move_Å": 2.0}, {"top_eV": 1.59, "neighbours_at_the_top_Å": "H 2.14, O 2.16, O 2.31", "next_site_eV": 1.18, "neighbours_there_Å": "H 2.18, H 2.22, O 2.22, O 2.30", "guest_moves_Å": 4.2, "film's_largest_move_Å": 1.9, "lesser_sites_passed": 3}], "film's_bonds_changed_at_the_end": {"made": {"C–H": 1}}, "lasting_change_in_the_film_eV": 0.0}}, "cell 3": {"search": "19 paths that a learned potential proposed, 732 pulls (36 of them drawing together atoms of the film that had lost a bond) and 27 bands met 324 sites and 80 converged saddles, in 30,327 force calls, of which the last 3,967 gained little or nothing. It had gone on from a lower site that was found after it first ended.", "barrier_eV": {"r²SCAN": 2.42, "r²SCAN+rVV10": 2.42, "PBEsol": 2.13, "HSE06": 2.45, "DD-PBE0": 2.58}, "r²SCAN": {"lowest_site": {"film's_bonds_changed": {"broken": {"Si–O": 1, "C–H": 1}, "made": {"Si–H": 1}}, "neighbours_Å": "O 1.89, C 2.17, O 2.23, O 2.34, O 2.74", "guest's_Bader_charge_e": 1.87, "cell's_moment_μB": 2.0, "guest's_Hirshfeld_moment_μB": 1.68, "highest_filled_level": {"over_the_film's_valence_edge_eV": 1.53, "share_on_the_guest": 0.72}, "lowest_empty_level": {"over_the_film's_valence_edge_eV": 3.33, "share_on_the_guest": 0.67}, "film's_strain_energy_eV": 7.41, "atoms_within_3.6_Å_of_the_guest_xyz": "O 0.61 1.62 0.77; C -0.59 -1.09 1.78; O 0.45 -0.87 -2.01; O -1.85 -0.28 -1.40; H -0.62 -0.19 2.42; O 2.44 0.35 -1.20; Si -1.06 -0.96 -2.71; Si 1.98 -0.40 -2.58; Si 0.29 3.21 0.66; Si -2.34 -1.68 1.80; O -2.46 2.21 -0.97; Si 0.55 -2.28 2.57; Si -3.12 0.82 -1.45; O 1.91 -2.50 1.72"}, "highest_top": {"distance_from_the_lowest_site_Å": 4.4, "film's_bonds_changed_since_then": {"broken": {"Si–H": 1}, "made": {"Si–O": 1, "C–H": 1}}, "neighbours_Å": "H 2.06, H 2.11, H 2.22, O 2.23, O 2.76, Si 2.83", "guest's_Bader_charge_e": 1.08, "cell's_moment_μB": 2.0, "guest's_Hirshfeld_moment_μB": 1.7, "highest_filled_level": {"over_the_film's_valence_edge_eV": 1.95, "share_on_the_guest": 0.49}, "lowest_empty_level": {"over_the_film's_valence_edge_eV": 3.11, "share_on_the_guest": 0.68}, "film's_strain_energy_eV": 0.71, "atoms_within_3.6_Å_of_the_guest_xyz": "H -1.13 -1.73 0.04; H 1.14 0.45 -1.71; H 1.79 1.25 0.40; O 0.13 -0.88 2.04; C 1.03 -0.51 -2.34; Si 0.36 0.74 2.48; C -1.17 -2.12 -1.02; C 1.75 1.45 1.51; O 2.44 -1.30 -0.07; H -1.26 2.19 1.24; Si -0.74 -1.07 -2.51; C -1.29 1.52 2.11; O -1.58 0.32 -2.47; H -2.07 0.77 1.96; Si 2.17 -1.78 -1.61; H 1.61 2.54 1.56; H -2.24 -2.35 -1.12; H 1.43 -0.12 -3.28"}, "hops": [{"top_eV": 2.36, "neighbours_at_the_top_Å": "O 2.10, O 2.21, C 2.22, O 2.37, O 2.38, H 2.53", "next_site_eV": 0.65, "neighbours_there_Å": "H 1.74, C 2.15, O 2.19, O 2.21, O 2.52", "guest_moves_Å": 0.1, "film's_largest_move_Å": 4.0, "lesser_sites_passed": 3}, {"top_eV": 1.71, "neighbours_at_the_top_Å": "H 1.75, H 1.88, O 2.27, O 2.33, O 2.38, O 2.81", "next_site_eV": 0.77, "neighbours_there_Å": "H 1.75, C 2.10, O 2.33, O 2.35, O 2.42, O 2.75", "guest_moves_Å": 1.4, "film's_largest_move_Å": 3.0, "lesser_sites_passed": 1}, {"top_eV": 1.9, "neighbours_at_the_top_Å": "H 1.74, C 2.11, H 2.19, O 2.47", "next_site_eV": 1.46, "neighbours_there_Å": "H 1.75, C 2.23, O 2.31, O 2.31, H 2.43, H 2.52", "guest_moves_Å": 3.3, "film's_largest_move_Å": 1.7, "lesser_sites_passed": 1}, {"top_eV": 2.42, "neighbours_at_the_top_Å": "H 2.06, H 2.11, H 2.22, O 2.23, O 2.76, Si 2.83", "next_site_eV": 1.01, "neighbours_there_Å": "H 1.75, C 2.20, O 2.26, O 2.30, H 2.38", "guest_moves_Å": 3.2, "film's_largest_move_Å": 2.1, "lesser_sites_passed": 6}, {"top_eV": 2.33, "neighbours_at_the_top_Å": "H 1.82, O 2.23, H 2.31, O 2.62", "next_site_eV": 0.88, "neighbours_there_Å": "O 2.27, O 2.30, O 2.30, O 2.37", "guest_moves_Å": 5.3, "film's_largest_move_Å": 1.6, "lesser_sites_passed": 6}, {"top_eV": 1.87, "neighbours_at_the_top_Å": "O 2.34, O 2.36, O 2.47, O 2.88", "next_site_eV": 1.19, "neighbours_there_Å": "O 2.26, O 2.28, O 2.58, O 2.58", "guest_moves_Å": 2.9, "film's_largest_move_Å": 0.5}], "film's_bonds_changed_at_the_end": {"broken": {"Si–H": 1}, "made": {"Si–O": 1, "C–H": 1}}, "lasting_change_in_the_film_eV": -5.09}}}, "doubts": ["Some of these results are doubtful; see the notes after them."], "notes_on_the_results": {"doubts": ["In the single step over the highest top in cell 1, one of the film's atoms moves 3.3 Å, and the guest only 0.5 Å. That may be what frees the guest, or a lower chain may avoid it.", "At the highest top in cell 2, the state in HSE06 and DD-PBE0 has a moment of about 4 μB, but the structure was found with 2.", "At the highest top in cell 2, the program questions the state or energy in HSE06 and DD-PBE0 (changed_orbitals)."]}, "run_times": ["further relaxations at one charge, in r²SCAN at the searches' cutoff, in our DFT code, 3 runs (129 atoms): 225 to 248 s each on one H100.", "a stretch of the search for hops, in r²SCAN at the searches' cutoff, in our DFT code, 9 runs (129 atoms): 835 to 3,019 s each on one H100.", "searches for saddles and their ends with a learned potential, and not DFT, 8 runs (129 atoms): 222 to 738 s each on one shared H100.", "saddles from proposed paths, in r²SCAN at the searches' cutoff, in our DFT code, 4 runs (129 atoms): 552 to 709 s each on one H100.", "single points in r²SCAN, with the search for lower states, in our DFT code, 11 runs (128 to 129 atoms): 49 to 1,231 s each on 8 vCPUs (AMD EPYC 9755, Intel Xeon).", "single points in r²SCAN, then r²SCAN+rVV10, then PBEsol, with the search for lower states, in our DFT code, 8 runs (129 atoms): 261 to 490 s each on 8 vCPUs (AMD EPYC 9755).", "single points in HSE06, then DD-PBE0, with the search for lower states, in our DFT code, 8 runs (129 atoms): 42 to 68 s each on one H100.", "relaxations of the film with the guest taken out, in r²SCAN at the searches' cutoff, in our DFT code, 4 runs (128 atoms): 141 to 829 s each on 4 vCPUs (AMD EPYC, AMD EPYC 9755, Intel Xeon).", "bands that could complete a lower chain, in r²SCAN at the searches' cutoff, in our DFT code, 3 runs (129 atoms): 102 to 295 s each on one H100."]}